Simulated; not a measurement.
{"formula": "TlSnAsSe3", "space_group": "P2_1/m", "property": "relaxed structure and formation energy", "method": {"name": "r²SCAN+rVV10", "program": "our DFT code", "known_error": "On layered crystals in our tests, it missed measured formation enthalpies by 0.08 eV per atom and volumes by 1.9% on average. Its competing phases and elements may have used any of our builds. Put on one zero, their energies agreed within 0.13 meV per atom in nine of ten, but about one magnetic run in fifty ended in another state."}, "notes": ["DFT took every step of the relaxation. No distortion of lower symmetry was looked for, except any that an order of spins or orbitals brings, so the crystal may be unstable against one.", "The values with spin–orbit coupling rest on a further run, with no atom moved. All the others leave it out. In our tests on six compounds, our DFT code and VASP differed by 0.01 eV per atom on average in the coupling's effect on the formation energy.", "The hull is built from a list of measured and predicted phases of these elements, in the same method. Most of those were relaxed by a learned potential and then loosely by DFT, which in a few left the potential's cell as it was.", "Without spin–orbit coupling, which lowers free atoms of Tl, Pb, Bi and Po, the cohesive energy is too high.", "A label such as Se1 counts that element's sites, in the structure's order.", "Our list of phases has no other structure of this formula, so none was compared.", "Its two gaps alone don't show whether spin–orbit coupling has inverted the bands.", "With spin–orbit coupling a gap in r²SCAN+rVV10 is usually too narrow, unless the bands are inverted, so it needn't be nearer the real one than the gap without."], "caution": "Some of these results are doubtful; see the notes after them.", "values": {"formation_energy_eV_per_atom": -0.314, "energy_above_hull_meV_per_atom": 60, "cohesive_energy_eV_per_atom": 3.15, "band_gap_eV": 0.25, "gap_is_direct": false, "least_direct_gap_eV": 0.42, "density_g_per_cm3": 6.69, "volume_Å3_per_atom": 26.28, "magnetic_order": "none", "formation_energy_with_spin_orbit_eV_per_atom": -0.289, "band_gap_with_spin_orbit_eV": 0.12, "least_direct_gap_with_spin_orbit_eV": 0.35, "dimensions_of_bonding": 2, "is_polar": false, "nearest_neighbours_Å": {"As–Se": 2.57, "Sn–Se": 2.75, "Tl–Se": 3.18}, "neighbours": {"Tl": "6 Se at 3.18 to 3.37 Å", "Sn": "6 Se (3 at 2.75 to 2.82 and 3 at 3.31 to 3.32 Å)", "As": "6 Se at 2.57 to 2.87 Å [AsSe₆ octahedron, uneven bonds, angles 86 to 96°]", "Se1": "3 Sn (2 at 2.75 and 1 at 3.31 Å), 1 As at 2.87 Å and 2 Tl at 3.25 Å", "Se2": "2 As at 2.70 Å, 3 Sn (1 at 2.82 and 2 at 3.32 Å) and 1 Tl at 3.18 Å", "Se3": "3 As (1 at 2.57 and 2 at 2.77 Å) and 3 Tl (2 at 3.22 and 1 at 3.37 Å)"}, "shortest_distances_of_other_pairs_Å": {"Tl–Tl": 3.91}, "lowest_mixture_of_other_formulas": [{"formula": "Tl2SnSe3", "space_group": "Pnma", "share_of_atoms": 0.333, "formation_energy_eV_per_atom": -0.482, "structure_is_from": "the Materials Project"}, {"formula": "Tl2SnAs2Se6", "space_group": "P-3", "share_of_atoms": 0.306, "formation_energy_eV_per_atom": -0.337, "structure_is_from": "OQMD"}, {"formula": "SnSe2", "space_group": "P-3m1", "share_of_atoms": 0.25, "formation_energy_eV_per_atom": -0.443, "structure_is_from": "the Materials Project"}, {"formula": "As", "share_of_atoms": 0.111}], "energy_above_that_mixture_meV_per_atom": 60}, "structure": {"cell": {"a": 8.067, "b": 4.004, "c": 9.809, "beta": 95.61}, "sites": [["Tl", "2e", 0.0891, 0.25, 0.1624], ["Sn", "2e", 0.7522, 0.25, 0.4928], ["As", "2e", 0.434, 0.25, 0.8386], ["Se", "2e", 0.1273, 0.25, 0.6633], ["Se", "2e", 0.4561, 0.25, 0.3138], ["Se", "2e", 0.6969, 0.25, 0.0087]], "relaxed_in": "r²SCAN+rVV10", "before_relaxation": {"source": "a calculated one from the Alexandria database", "space_group": "P2_1/m", "cell": {"a": 8.007, "b": 4.075, "c": 10.097, "beta": 94.67}, "sites": [["Tl", "2e", 0.085, 0.25, 0.161], ["Sn", "2e", 0.7489, 0.25, 0.4888], ["As", "2e", 0.4346, 0.25, 0.8398], ["Se", "2e", 0.1229, 0.25, 0.6643], ["Se", "2e", 0.45, 0.25, 0.311], ["Se", "2e", 0.6949, 0.25, 0.0104]]}}, "notes_on_the_results": {"notes": ["With a gap as narrow as this crystal's, r²SCAN+rVV10 can put the wrong valley lowest, as it does in Ge.", "Through its 6 Se, Tl shares edges with 4 Tl, 3 Sn and 5 As, and corners with 3 Sn and 3 As. Through its 6 Se, Sn shares edges with 3 Tl, 6 Sn and 3 As, and corners with 3 Tl and 3 As. Through its 6 Se, As shares edges with 5 Tl, 3 Sn and 4 As, and corners with 3 Tl and 3 Sn.", "The strongest bonds, judged by their lengths, form layers, and the shortest contact between those is Sn–Se at 3.31 Å. The longer bonds between the layers would make it count as three-dimensional if all were about 0.1 Å shorter, so calling it layered says little about how firmly the layers hold.", "Started from a learned potential's guess instead, DFT relaxes the crystal into another form, which isn't clearly lower.", "The formation energy is relative to hcp Tl, grey Sn, grey As and trigonal Se.", "No moments survive from a start with parallel spins.", "The band gap is indirect, from a point near k = (0.37, 0, −0.33) to the zone-boundary point k = (0.5, 0.5, −0.5). The least direct gap lies at a point near k = (0.09, 0, −0.5). Here k is in the reciprocal axes of the conventional cell.", "In r²SCAN+rVV10, a gap as narrow as this crystal's is often half the real one, or less."]}, "run_times": {"relaxation_and_ground_state": ["The learned potential PET-MAD, first guess at the structure, which DFT may not use (12 atoms): 11 s on 4 vCPUs (AMD EPYC).", "Our DFT code, r²SCAN+rVV10 single point, 3 runs (12 atoms): from 10 s (36 k-points) to 21 s (30 k-points, spin-polarised) on 4 vCPUs (Intel Xeon), summing to 52 s.", "Our DFT code, r²SCAN+rVV10 relaxation, 7 runs (12 atoms): from 7 s (60 k-points, 2 steps) to 41 s (120 k-points, 7 steps) on 16 vCPUs, summing to 2.0 min.", "Our DFT code, r²SCAN+rVV10 single point with band energies, 4 runs (12 atoms, 84 k-points): from 4 s (bands at 10 k-points) to 8 s (bands at 20 k-points) on 16 vCPUs, summing to 26 s.", "Our DFT code, r²SCAN+rVV10+SOC single point with band energies, 2 runs (12 atoms, 36 k-points): 12 s (with a search for the band edges over many further k-points) and 28 s (bands at 15 k-points) on 16 vCPUs (Intel Xeon).", "Together these used 54 vCPU-minutes."]}}